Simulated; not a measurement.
{"formula": "Fe3O4", "space_group": "Imma", "property": "a calculation that gave no result", "of": {"calculation": "a core-hole calculation", "settings": {"element": "O", "functional": "hse06"}}, "method": {"name": "a core-hole calculation in HSE06, for the crystal as relaxed in r²SCAN+U (U = 2.5 eV on Fe)", "program": "dft"}, "notes": ["The remaining notes are on the crystal's structure and ground state.", "In our tests on oxides, the gap in r²SCAN with a U missed measured ones by 0.5 eV on average, and was about as often too wide as too narrow.", "r²SCAN+U can choose the wrong magnetic order, or give one to a crystal that really has none.", "With a U, an order of the d orbitals can distort a crystal far more than it really does."], "structure": {"cell": {"a": 5.914, "b": 5.979, "c": 8.506}, "sites": [["Fe", "4a", 0, 0, 0], ["Fe", "4c", 0.25, 0.25, 0.25], ["Fe", "4e", 0, 0.25, 0.6309], ["O", "8h", 0, 0.0041, 0.2382], ["O", "8i", 0.2358, 0.25, 0.9982]], "relaxed_in": "r²SCAN+U (U = 2.5 eV on Fe)", "starting_structure": "a measured one from the Crystallography Open Database"}, "ground_state": {"method": "r²SCAN+U", "program": "dft", "energy_above_hull_meV_per_atom": 0, "magnetic_order": "ferrimagnetic"}, "notes_on_the_results": {"notes": ["It was stopped before it finished.", "The remaining notes are on the crystal's structure and ground state.", "The crystal's relaxation began in space group Fd-3m with 14 atoms in the primitive cell, and didn't keep that symmetry."]}, "run_times": {"this_calculation": ["HSE06 single point (14 atoms, 64 k-points, spin-polarised): 15 min on 16 vCPUs (AMD EPYC).", "PBEsol+U DFPT permittivity and Born charges with their ground state (14 atoms, 200 k-points, 480-point k-mesh for the field's response in a reduced basis, spin-polarised): 3.5 min on 32 vCPUs (AMD EPYC).", "pydefect, image-charge correction: 2 s on 4 vCPUs (Intel Xeon).", "HSE06 ΔSCF core-level binding energy from a ground state and a core-hole run, unfinished (56 atoms, 16 k-points, spin-polarised): 6.0 h on 32 vCPUs (AMD EPYC).", "Together these used 198 vCPU-hours."]}}